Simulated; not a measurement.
{"formula": "Cr2P2O7", "space_group": "C2/m", "property": "altermagnetism and spin splitting", "method": {"name": "r²SCAN+U (U = 1 eV on Cr)", "program": "dft", "known_error": "Its classing of a given order agreed with a second analysis for all 137 antiferromagnets in our tests, so it is as sure as the calculated order and structure."}, "notes": ["In the calculated order, spins are opposed in all of the Cr–Cr pairs at 3.17 Å and in none at 3.67 Å. The real crystal's pattern can be another.", "The remaining notes are on the crystal's structure and ground state.", "In our tests on oxides, the gap in r²SCAN with a U missed measured ones by 0.5 eV on average, and was about as often too wide as too narrow.", "r²SCAN+U can choose the wrong magnetic order, or give one to a crystal that really has none."], "values": {"is_altermagnet": false, "largest_spin_moment_within_a_sphere_μB": 3.12}, "structure": {"cell": {"a": 7.04, "b": 8.429, "c": 4.584, "beta": 108.35}, "sites": [["Cr", "4g", 0, 0.3118, 0], ["P", "4i", 0.1986, 0, 0.4097], ["O", "2c", 0, 0, 0.5], ["O", "4i", 0.3683, 0, 0.7189], ["O", "8j", 0.2022, 0.1497, 0.2299]], "relaxed_in": "r²SCAN+U (U = 1 eV on Cr)", "starting_structure": "a calculated one from the Alexandria database"}, "ground_state": {"method": "r²SCAN+U", "program": "dft", "energy_above_hull_meV_per_atom": 45, "magnetic_order": "antiferromagnetic"}, "notes_on_the_results": {"notes": ["It isn't an altermagnet, since a translation takes one spin's atoms to the other's, which makes the two spins' bands the same at every k-point. None of the orders that were searched is one.", "The remaining notes are on the crystal's structure and ground state.", "Another structure of this formula, a measured one (COD 2100551) in space group C2/c, lies 6 meV per atom below the crystal."]}}